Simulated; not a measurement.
{"formula": "Cu3Mn2O8", "space_group": "P-1", "property": "effective masses", "method": {"name": "r²SCAN+U without spin–orbit coupling or phonons, as the bare bands' conductivity masses, averaged over each edge's carriers at 300 K", "program": "The DFT code and BoltzTraP2 26.3.1"}, "notes": ["A carrier's mass is the harmonic mean over directions.", "The distance to the next band is the least at one k-point, among the states within 0.1 eV of the edge.", "The moments are held in their order, which a real crystal may have lost at 300 K. Another order, even of nearly the same energy, can halve or double a heavy mass.", "These masses can depend strongly on the U, and with the same U two codes differed by a quarter in one of our tests. Real carriers in such a crystal may hop as small polarons, which are left out.", "The remaining notes are on the crystal's structure and ground state.", "r²SCAN binds monovalent Cu in oxides too weakly against divalent Cu and the metal, by about 0.1 eV for each Cu atom in our test against measurement. So it makes Cu₂O unstable against CuO and Cu, though the real one is stable.", "r²SCAN+U can choose the wrong magnetic order, or give one to a crystal that really has none."], "caution": "Some of these results are doubtful; see the notes after them.", "values": {"electron_mass_mₑ": 4.1, "electron_masses_by_direction_mₑ": {"at 12° from [011]": 2.2, "at 12° from the normal to the bc plane": 5.5, "at 15° from [01−1]": 9.9}, "electron_density_of_states_mass_mₑ": 6.5, "effective_density_of_conduction_states_at_300_K_per_cm3": 4.1e+20, "distance_to_the_next_conduction_band_of_its_spin_eV": 0.08, "hole_mass_mₑ": 4.7, "hole_masses_by_direction_mₑ": {"at 16° from a": 2.6, "at 9° from [01−1]": 6.3, "at 15° from [1−1−1]": 9.6}, "hole_density_of_states_mass_mₑ": 7.3, "effective_density_of_valence_states_at_300_K_per_cm3": 4.9e+20, "distance_to_the_next_valence_band_of_its_spin_eV": 0.01}, "structure": {"cell": {"a": 5.045, "b": 5.377, "c": 6.392, "alpha": 68.91, "beta": 87.03, "gamma": 68.23}, "sites": [["Cu", "1a", 0, 0, 0], ["Cu", "2i", 0.2639, 0.21, 0.322], ["Mn", "2i", 0.3681, 0.3395, 0.7794], ["O", "2i", 0.1338, 0.6663, 0.6379], ["O", "2i", 0.2205, 0.2055, 0.0274], ["O", "2i", 0.3165, 0.6391, 0.1719], ["O", "2i", 0.3757, 0.1213, 0.6325]], "relaxed_in": "r²SCAN+U (U = 1.7 eV on Mn)", "starting_structure": "a calculated one from the Open Quantum Materials Database"}, "ground_state": {"method": "r²SCAN+U", "program": "dft", "energy_above_hull_meV_per_atom": 200, "magnetic_order": "antiferromagnetic"}, "notes_on_the_results": {"notes": ["The gap of these bands, 0.74 eV, is well under HSE06's, 2.62, but HSE06 can overstate the gaps of such compounds, so either may be the nearer.", "The magnetic cell is twice as large as the crystal's primitive cell. That folds the bands, so the next band can be the same one, brought from another wavevector.", "The remaining notes are on the crystal's structure and ground state.", "The crystal has moments on Cu, which has no U, and in our tests on such compounds the gap in r²SCAN+U was typically a third of HSE06's."], "on_the_method": {"known_error": "We have no test on magnets or on bands as narrow as its electrons' and holes', whose masses depend strongly on the functional and the U, and whose real carriers often hop as small polarons."}}, "run_times": {"this_property": ["r²SCAN+U single point with band energies, 6 runs (26 atoms, 140 k-points, spin-polarised): from 25 s (bands at 2 k-points) to 1.8 min (bands at 320 k-points) on 16 vCPUs (AMD EPYC), summing to 6.9 min.", "BoltzTraP2, band interpolation and Boltzmann transport (26 atoms, 14 bands, 617 irreducible k-points): 11 s on 4 vCPUs (AMD EPYC).", "Together these used 1.9 vCPU-hours."]}}